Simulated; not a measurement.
{"material": "amorphous C₄₆Si₄₆H₈ at 2.660 g/cm³", "nominal_atomic_percent": {"C": 46.0, "H": 8.0, "Si": 46.0}, "how_its_cells_were_made": "Learned potentials (NEPs) cooled 6 melts of about 106 atoms (starting temperature 3600 to 4000 K) at 7.8 to 35 K/ps, at the stated density. Of several coolings of each, the amorphous one of lowest energy was annealed by the learned potential PET-MAD. The amorphous ones were 3 from the NEP fitted to PBEsol. VASP, in r²SCAN+rVV10 without spin, then relaxed each glass's atoms at 0 K. Springs hindered gas molecules from forming while it was hot. The density is an input. So fast a quench leaves far more dangling bonds than a real film has, and the composition may really crystallise or unmix.", "cells": 3, "density": {"method": "It's an input.", "g_per_cm3": 2.66}, "pressure": {"method": "The static pressure at that density, in r²SCAN+rVV10 by our DFT code.", "known_error": "It was within 1.5 GPa of VASP's in 19 films. It depends on the quench, and isn't a prediction of a deposited film's stress.", "gpa": -8.9}, "thermal_conductivity": {"method": "Calculated by the harmonic theory of Allen and Feldman, in r²SCAN+rVV10 without spin, by our plane-wave PAW DFT code. That relaxed each cell's atoms again at its volume, to 0.003 eV/Å, and found its force constants by perturbation theory, at 500 eV and the k-point (¼, ¼, ¼). They were interpolated to 4×4×4 wavevectors, with the long-ranged forces of the Born charges. Those forces are left out in cells 1 and 3, where the filled and empty levels at that k-point, which may be a defect's, lie within 0.5 eV, and the levels there are smeared by 0.05 eV. A mode's diffusivity sums its couplings to the others by the heat flux, and we gave that sum's delta function a Gaussian's standard deviation of 1.7 to 1.8 meV, which is four spacings of the lower half of the modes. The modes have Bose–Einstein statistics, and the structure is frozen at every temperature. Anharmonicity, the long free paths of sound waves, any electrons' heat and a film's interfaces are left out.", "known_error": "It failed its check, and can read far too low. For 17 films of silicon nitride, silicon and carbon at room temperature, it gave a median 0.7 of the measured value, and 0.4 to 1.0 for eight in ten. It told them apart no better than one constant does. Hydrogenated silicon came out at a third of the measured value, and a bulk diamond-like carbon at under a tenth. Three carbon films read 0.8 to 1.5 at room temperature, and 0.4 to 0.9 at 100 K.", "numerical_tests": "In tests on ten networks' cells, more k-points moved the value at 300 K by 1% or less, and the Born charges' forces by up to 3%. Twice the atoms raised silicon's by 11%. VASP's force constants, with our own sum, agreed within about 1% in one cell.", "cautions": ["Some of these results are doubtful; see the notes after them."], "at_300_k_w_per_m_k": 1.33, "its_standard_error_over_the_cells": 0.02, "by_cell_at_300_k_w_per_m_k": {"1": 1.35, "2": 1.29, "3": 1.35}, "thermal_diffusivity_at_300_k_mm2_per_s": 0.646, "by_temperature_w_per_m_k": {"100 K": 0.523, "150 K": 0.84, "200 K": 1.07, "250 K": 1.22, "300 K": 1.33, "400 K": 1.46, "500 K": 1.54, "600 K": 1.58}, "notes_on_the_results": {"cautions": ["In every cell, halving or doubling the Gaussian changes the value at 300 K by 11 to 15%.", "In every cell, halving or doubling the Gaussian changes the value at 100 K by 22 to 30%."]}}, "minimum_thermal_conductivity": {"method": "Cahill and Pohl's formula, for comparison, with the speeds of sound from Voigt's averages of VASP's r²SCAN+rVV10 elastic constants. For those a learned potential proposed how the ions follow a strain.", "known_error": "For 17 films, the value at 300 K was a median 0.75 of the measured one, and 0.55 to 1.5 for eight in ten. It told them apart no better than one constant does.", "longitudinal_and_transverse_speeds_km_per_s": [10.0, 6.44], "at_300_k_w_per_m_k": 1.6, "at_high_temperature_w_per_m_k": 2.5}, "thermodynamics": {"method": "Our harmonic sums over the same r²SCAN+rVV10 modes of our DFT code, at constant volume.", "known_error": "They weren't checked against measurements. They leave out anharmonicity, expansion, the glass transition and the configurational entropy.", "heat_capacity_j_per_g_k": {"100 K": 0.163, "150 K": 0.338, "200 K": 0.507, "250 K": 0.653, "300 K": 0.774, "400 K": 0.945, "500 K": 1.05, "600 K": 1.12}, "vibrational_entropy_at_300_k_j_per_k_and_mole_of_atoms": 10.1, "zero_point_energy_mev_per_atom": 112.0}, "vibrations": {"method": "Our sums over the same harmonic r²SCAN+rVV10 modes and Allen–Feldman diffusivities of our DFT code, with the cells pooled. A participation ratio is 1 where all atoms share a mode's energy equally.", "known_error": "They weren't checked against measurements. In four cells of various glasses, VASP's wavenumbers agreed within about 5 cm⁻¹ (root mean square). So small a cell describes the lowest band poorly, and overstates a localised mode's participation ratio.", "columns": ["per cent of the modes", "their mean diffusivity in mm²/s", "per cent of the conductivity at 300 K", "their mean participation ratio at Γ", "per cent of the infrared intensity at Γ, by the Born charges of cell 2"], "by_wavenumber_per_cm": {"0 to 100": [0.6, 4.269, 6.7, 0.05, 0.1], "100 to 200": [4.6, 1.821, 21.6, 0.35, 0.6], "200 to 300": [13.1, 0.826, 26.0, 0.39, 1.5], "300 to 400": [15.2, 0.751, 24.6, 0.39, 2.0], "400 to 500": [10.7, 0.555, 11.2, 0.41, 3.2], "500 to 600": [10.7, 0.246, 4.1, 0.31, 9.9], "600 to 700": [12.1, 0.156, 2.4, 0.24, 26.1], "700 to 800": [13.3, 0.163, 2.2, 0.23, 28.6], "800 to 900": [10.2, 0.136, 1.1, 0.18, 16.4], "900 to 1000": [4.8, 0.04, 0.1, 0.07, 5.8], "1000 to 1100": [1.7, 0.011, 0.0, 0.02, 3.1], "1100 to 1200": [0.1, 0.007, 0.0, 0.01, 0.9], "1300 to 1400": [0.1, 0.0, 0.0, 0.02, 0.0], "2000 to 2100": [0.4, 0.001, 0.0, 0.01, 0.5], "2100 to 2200": [0.5, 0.001, 0.0, 0.01, 0.6], "2200 to 2300": [0.2, 0.0, 0.0, 0.01, 0.2], "2800 to 2900": [0.2, 0.0, 0.0, 0.01, 0.0], "2900 to 3000": [0.4, 0.0, 0.0, 0.01, 0.0], "3000 to 3100": [0.8, 0.001, 0.0, 0.01, 0.3], "3100 to 3200": [0.1, 0.002, 0.0, 0.01, 0.0]}}, "notes_on_the_results": {"remarks": ["3 of the 6 melts ended with crystallites or stacked layers, and are left out."]}, "run_times": ["r²SCAN+rVV10 relaxation, perturbation theory and Allen–Feldman sums in our DFT code, 2 runs (104 to 106 atoms): 496 to 581 s each on 16 vCPUs (AMD EPYC).", "r²SCAN+rVV10 relaxation, perturbation theory with a field and Allen–Feldman sums in our DFT code (108 atoms): 727 s on 16 vCPUs (AMD EPYC)."]}